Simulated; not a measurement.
{"formula": "SrPdAuAl2", "space_group": "P4/nmm", "property": "plasma frequency and Fermi velocity", "method": {"name": "r²SCAN", "program": "The DFT code and BoltzTraP2 26.3.1", "known_error": "In our tests on 28 metals, its plasma frequencies missed the measured ones by 13% in the median and were mostly too high, most of all in the magnets Fe and FeSn, at 1.7 and 2.6 times the measured."}, "notes": ["BoltzTraP2 interpolated the bands from 654 irreducible k-points. The sums over the Fermi surface are at 300 K, without spin–orbit coupling. The plasma frequency is Drude's, unscreened. All electrons are taken to have one mean free path λ, which isn't calculated. Correlations that make electrons heavier are left out."], "values": {"plasma_frequency_eV": 4.78, "rms_fermi_velocity_1e5_m_per_s": 6.54, "resistivity_times_mean_free_path_1e-16_ohm_m2": 14.6, "lowest_plasma_frequency_eV": 3.64, "highest_plasma_frequency_eV": 5.26, "resistivity_times_mean_free_path_along_best_axis_1e-16_ohm_m2": 12.1, "resistivity_times_mean_free_path_along_worst_axis_1e-16_ohm_m2": 25.1}, "structure": {"origin_choice": 2, "cell": {"a": 4.478, "c": 10.274}, "sites": [["Sr", "2c", 0.25, 0.25, 0.2429], ["Pd", "2a", 0.75, 0.25, 0], ["Au", "2c", 0.25, 0.25, 0.6344], ["Al", "2b", 0.75, 0.25, 0.5], ["Al", "2c", 0.25, 0.25, 0.8887]], "relaxed_in": "r²SCAN", "starting_structure": "a calculated one from the Open Quantum Materials Database"}, "ground_state": {"method": "r²SCAN", "program": "dft", "energy_above_hull_meV_per_atom": 24, "magnetic_order": "none"}, "notes_on_the_results": {"notes": ["The plasma frequency is 5.26 eV in the ab plane and 3.64 along c, with a root mean square of 4.78. On their own k-mesh, these sums have 0.42 states per eV and atom at the Fermi level.", "The resistivity times λ is 12.1 × 10⁻¹⁶ Ω m² in the ab plane and 25.1 along c, with a harmonic mean of 14.6."]}, "run_times": {"this_property": ["r²SCAN single point with band energies (10 atoms, 256 k-points, bands at 50 k-points): 17 s on 4 vCPUs (AMD EPYC).", "r²SCAN single point with band energies, 6 runs (10 atoms, 256 k-points): from 9 s (bands at 105 k-points) to 13 s (bands at 320 k-points) on 16 vCPUs (AMD EPYC), summing to 67 s.", "BoltzTraP2, band interpolation and Boltzmann transport, 4 runs (10 atoms, 8 bands): from 4 s (105 irreducible k-points) to 9 s (654 irreducible k-points) on 4 vCPUs (AMD EPYC), summing to 25 s.", "Together these used 21 vCPU-minutes."]}}